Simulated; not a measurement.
{"formula": "Ag2TeO3", "space_group": "P2_1/c", "property": "point defect", "of": {"defect": "O vacancy", "site_is_one_of": [["O", "4e", 0.1409, 0.611, 0.6277], ["O", "4e", 0.2424, 0.531, 0.1799], ["O", "4e", 0.2753, 0.2377, 0.6997]]}, "method": {"name": "DD-RSH-CAM supercell at one k-point, with the atoms held where r²SCAN left them after a search in PBEsol, and corrected for its size", "program": "VASP 6.6.1, with our DFT code for the band gap and the permittivities, and pydefect 0.10.1 for the correction", "known_error": "Seven anion vacancies' levels were 0.2 eV from measured ones on average."}, "notes": ["Charges from +2 to 0 were calculated, in a supercell of 96 atoms whose images lie 11.8 Å apart. There, at one mean-value k-point, away from Γ, VASP relaxed nine defect structures with PBEsol, and then, with r²SCAN, the best at each charge that the defect held. A relaxation stops, often at its first step in the second functional, once it is predicted to gain under 4 meV more in the first or 8 meV in the second, and that gain is counted. One that runs out of steps may have up to 50 meV left. The size correction (after Kumagai and Oba) uses a static permittivity of 10.0 to 13.6 by axis.", "In our tests on nine oxides of Zn, Cd or main-group metals, DD-RSH-CAM's gap was always wider than the measured one, by 0.7 eV on average. So this gap may be too wide, and levels may lie nearer one edge or both than is given.", "The remaining notes are on the crystal's structure and ground state.", "r²SCAN puts Cu's and Ag's filled d levels too high, so such a compound's gap is typically 0.8 to 1.5 eV too narrow, and can close."], "caution": "Some of these results are doubtful; see the notes after them.", "structure": {"cell": {"a": 4.912, "b": 10.467, "c": 7.149, "beta": 93.43}, "sites": [["Ag", "4e", 0.2635, 0.0737, 0.3861], ["Ag", "4e", 0.2625, 0.7521, 0.8867], ["Te", "4e", 0.2427, 0.0978, 0.8642], ["O", "4e", 0.1409, 0.611, 0.6277], ["O", "4e", 0.2424, 0.531, 0.1799], ["O", "4e", 0.2753, 0.2377, 0.6997]], "relaxed_in": "r²SCAN", "starting_structure": "a measured one from the Crystallography Open Database"}, "values": {"host_band_gap_eV": 4.06, "stable_charges": [2, 1, 0], "further_charges_may_be_stable": true, "transition_levels": [{"charges": "+2/+1", "above_valence_band_eV": 0.88, "below_conduction_band_eV": 3.18}, {"charges": "+1/0", "above_valence_band_eV": 1.48, "below_conduction_band_eV": 2.58}]}, "ground_state": {"method": "r²SCAN", "program": "our DFT code", "energy_above_hull_meV_per_atom": 32, "magnetic_order": "none"}, "notes_on_the_results": {"notes": ["From another starting structure this defect rearranged the whole cell, so a lower form exists, its energies are upper limits, and its levels may be wrong.", "VASP then ran DD-RSH-CAM on three of the defect's structures and on the perfect cell, with the atoms held. Those are the states that were stable in r²SCAN or might become so, and the hybrid hasn't tested any other charge. The valence-band top is the perfect cell's highest level, moved by r²SCAN's step from its k-point to the true top, and the gap of 4.1 eV is DD-RSH-CAM's by our DFT code. These values leave out spin–orbit coupling, which narrows the ground state's gap by 0.03 eV. DD-RSH-CAM's share of exact exchange falls from 100% at short range to 19% at long range, which is the inverse of the crystal's electronic permittivity, and is half way between at 0.3 Å.", "As the Fermi level rises through the gap, the defect's charge goes from +2 to +1, then 0. (+2/+1) lies 0.88 eV above the valence-band top and 3.18 eV below the conduction-band bottom. (+1/0) lies 1.48 eV above the valence-band top and 2.58 eV below the conduction-band bottom. No negative state was found to be stable in the gap.", "Counting from the valence-band top, the study from r²SCAN's energies, in HSE06's gap of 3.1 eV, has (+2/+1) at 0.79 eV; (+1/0) at 1.11 eV. That puts (+2/+1) 2.33 eV and (+1/0) 2.00 eV below HSE06's conduction-band bottom.", "At a charge of +2, its nearest Te (at first 1.89 Å away) moves about 0.15 Å inwards. At a charge of +1, with one unpaired electron and 73% of the atoms' spin on one Te and two O, its nearest Te (at first 1.89 Å away) moves about 0.25 Å inwards. At a charge of 0, its nearest Te (at first 1.89 Å away) moves about 0.25 Å inwards.", "At a charge of +2, DD-RSH-CAM leaves a force of 1.6 eV/Å, net of any in the perfect cell, on an atom, so that state might gain up to some tenths of an eV by relaxing.", "It didn't settle on every site, so a lower one may have been missed. No run was made at a negative charge, since the search stops where PBEsol shows no level of the defect's own for more electrons, so such a state isn't ruled out."]}, "run_times": {"this_property": ["Our DFT code, r²SCAN DFPT permittivity and Born charges with their ground state (24 atoms, 48 k-points, further k-points of its own for the field's response): 29 s on 16 vCPUs (AMD EPYC).", "Our DFT code, RPA@r²SCAN dielectric matrix at one q-point with its ground state (24 atoms, 2 k-points, 1,530 empty bands, 150 eV screening cutoff): 53 s on 16 vCPUs (AMD EPYC).", "Our DFT code, DD-RSH-CAM single point (24 atoms, 45 k-points): 5.6 min on 16 vCPUs (AMD EPYC).", "Our DFT code, DD-RSH-CAM's screened stand-in single point with band energies (24 atoms, 45 k-points, bands at 1 k-point): 6.9 min on 16 vCPUs (AMD EPYC).", "Our DFT code, r²SCAN single point (24 atoms, 36 k-points): 12 s on 4 vCPUs (AMD EPYC 9R45).", "Our DFT code, HSE06 single point with band energies (24 atoms, 45 k-points, bands at 1 k-point): 5.6 min on 16 vCPUs (AMD EPYC).", "Our DFT code, r²SCAN single point with band energies (24 atoms, 72 k-points, bands at 4 k-points): 14 s on 16 vCPUs (AMD EPYC).", "Our DFT code, r²SCAN DFPT Γ-point phonons, permittivity and Born charges with their ground state (24 atoms, 48 k-points, further k-points of its own for the field's response): 2.0 min on 16 vCPUs (Intel Xeon).", "pydefect, finite-size charge corrections, 10 runs: 2 s each on 4 vCPUs (AMD EPYC), summing to 20 s.", "Its runs, timed or not, include those on the perfect crystal, and the semilocal search for the defect's structures."]}}